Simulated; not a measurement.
{"material": "Ru(0001) on ReB₂(11−20) (rhenium diboride structure)", "family": "metal films on borides", "design": {"metal": "Ru(0001)", "substrate": "ReB2(11-20)"}, "interface": "Ru(0001) on ReB₂(11−20) (rhenium diboride structure)", "metal_structure": "hcp", "model": "A clean film on a clean face, at 0 K. It is strained to a common cell with at least six of its atoms to a layer, and never to a smaller one or a multiple of that, even where the two lattices match, so it usually meets the face at many different sites. The work of adhesion is the work to part them, or twice the metal's surface energy if that is less. The contact angle follows from it by the Young–Dupré equation.", "method": "r²SCAN+rVV10 with PAW at 450 eV, in the DFT code. The learned potential PET-MAD searched for the face's reconstruction and the film's placing, and DFT relaxed the lowest that it found, with the ceramic's lower half held and the film's outer layers rigid. There is no dipole correction. Each material's crystal and surface energy, and an insulator's band edges, were calculated once beforehand, and aren't among this design's timed runs.", "check_against_measurements": {"summary": "The work of adhesion was compared with published wetting, mostly read at second hand (Samsonov 1973, Passerone 2006 and 2007, and others). Nearly all is of liquid drops, whose works were divided by 0.78, the median ratio of the liquids' measured tensions to the calculated surface energies. On 18 pairs, changes were 1.21 J/m² off, against 1.36 for predicting none. All 18 were calculated to wet fully, though 13 were measured at over 90°, perhaps on oxidised faces. Each value is then twice the metal's surface energy, whatever the substrate. With one disputed pair, Cu on TiB₂, the method is no better than predicting no change. The height is unchecked. Those pairs are all on TiB₂, ZrB₂ and HfB₂, so the other borides are unchecked, as are films of Sb, Bi and compounds.", "properties": {"work of adhesion": {"bar": "missed, with an error in a change of 1.21 J/m² where at most 0.45 was allowed, and 55% of signs right where 80% were needed", "least_change_taken_as_resolved": "1.3 J/m²"}}}, "known_limit": "The work to part is the strained film's, while the metal's surface energy is the unstrained one. The contact angle, the cap on the work of adhesion and any interface energy therefore mix the two, and may be biased where the strain changes the film's area by over 5%, as it does in this cell. The size of that bias wasn't calculated.", "work_of_adhesion_J_per_m2": 5.51, "work_to_part_J_per_m2": 5.51, "work_to_part_before_sides_relax_J_per_m2": 6.18, "work_to_part_by_PET_MAD_J_per_m2": 4.5, "given_back_as_sides_relax_J_per_m2": {"film": 0.42, "ceramic": 0.26}, "contact_angle_degrees": 46, "metal_surface_energy_J_per_m2": 3.24, "ceramic_surface_energy_mean_of_both_faces_J_per_m2": 4.25, "first_layer_above_highest_ceramic_atom_angstrom": 1.82, "first_layer_to_nearest_ceramic_atom": {"Ru–Re": {"least_angstrom": 2.4, "mean_angstrom": 2.7, "film_atoms": 11, "film_atoms_near_the_least": 7, "near_means_within_angstrom": 0.35}, "Ru–B": {"least_angstrom": 2.07, "mean_angstrom": 2.3, "film_atoms": 11, "film_atoms_near_the_least": 7, "near_means_within_angstrom": 0.35}}, "in_the_top_angstrom_of_a_cell_of_the_bare_face": "4 B and 2 Re", "area_angstrom2": 74.8, "film_principal_strains": [0.0682, 0.0121], "angle_as_laid_between_film_shortest_in_plane_bond_and_face_shortest_repeat_degrees": 13.9, "k_mesh": [4, 3, 1], "crystals": ["ReB₂ is indexed in P63/mmc, with a = 2.897 Å, c = 7.457 Å, as DFT relaxed it. It started from the Crystallography Open Database's entry 2310090, which PET-MAD relaxed first."], "structure_relaxed_by_PET_MAD": {"cell_angstrom": [[0.0, 7.457, 0.0], [-10.036, 0.0, 0.0], [0.0, 0.0, 26.399]], "elements": ["Re", "Re", "B", "B", "B", "B", "Re", "Re", "B", "B", "B", "B", "Re", "Re", "B", "B", "B", "B", "Re", "Re", "B", "B", "B", "B", "Re", "Re", "Re", "Re", "B", "B", "B", "B", "B", "B", "B", "B", "Re", "Re", "Re", "Re", "B", "B", "B", "B", "B", "B", "B", "B", "Re", "Re", "Re", "Re", "B", "B", "B", "B", "B", "B", "B", "B", "Re", "Re", "B", "B", "B", "B", "Re", "Re", "B", "B", "B", "B", "Ru", "Ru", "Ru", "Ru", "Ru", "Ru", "Ru", "Ru", "Ru", "Ru", "Ru", "Ru", "Ru", "Ru", "Ru", "Ru", "Ru", "Ru", "Ru", "Ru", "Ru", "Ru", "Ru", "Ru", "Ru", "Ru", "Ru", "Ru", "Ru", "Ru", "Ru", "Ru", "Ru", "Ru", "Ru", "Ru", "Ru", "Ru", "Ru", "Ru", "Ru", "Ru", "Ru", "Ru"], "positions_angstrom": [[-4.295, 1.864, 5.593], [-9.313, 1.864, 5.593], [-4.233, 4.031, 5.5], [-9.252, 4.031, 5.5], [-4.234, 7.153, 5.502], [-9.252, 7.153, 5.502], [-0.725, 5.593, 5.593], [-5.743, 5.593, 5.593], [-0.785, 3.425, 5.503], [-5.803, 3.425, 5.503], [-0.786, 0.302, 5.501], [-5.804, 0.302, 5.501], [-1.678, 1.864, 6.836], [-6.696, 1.864, 6.836], [-1.697, 4.088, 6.856], [-6.715, 4.088, 6.856], [-1.697, 7.097, 6.856], [-6.715, 7.097, 6.856], [-3.342, 5.592, 6.836], [-8.36, 5.592, 6.836], [-3.322, 3.369, 6.855], [-8.341, 3.369, 6.855], [-3.322, 0.36, 6.855], [-8.341, 0.36, 6.855], [-0.836, 5.593, 8.323], [-5.854, 5.593, 8.323], [-4.182, 1.864, 8.323], [-9.2, 1.864, 8.323], [-0.836, 3.37, 8.323], [-5.854, 3.37, 8.323], [-4.182, 4.087, 8.323], [-9.2, 4.087, 8.323], [-4.182, 7.098, 8.323], [-9.2, 7.098, 8.323], [-0.836, 0.358, 8.323], [-5.854, 0.358, 8.323], [-3.337, 5.592, 9.743], [-8.363, 5.589, 9.768], [-1.668, 1.859, 9.754], [-6.704, 1.864, 9.751], [-3.334, 3.378, 9.74], [-8.377, 3.364, 9.786], [-1.659, 4.084, 9.778], [-6.698, 4.088, 9.75], [-1.662, 7.095, 9.771], [-6.7, 7.106, 9.775], [-3.339, 0.353, 9.743], [-8.378, 0.36, 9.782], [-0.818, 5.578, 11.238], [-5.857, 5.609, 11.218], [-4.18, 1.867, 11.162], [-9.203, 1.857, 11.275], [-0.833, 3.371, 11.262], [-5.849, 3.384, 11.184], [-4.187, 4.088, 11.174], [-9.206, 4.061, 11.251], [-4.198, 7.107, 11.191], [-9.183, 7.105, 11.262], [-0.827, 0.328, 11.226], [-5.868, 0.365, 11.238], [-1.733, 1.804, 12.563], [-6.717, 1.912, 12.567], [-1.701, 4.061, 12.707], [-6.685, 4.1, 12.55], [-1.718, 7.051, 12.698], [-6.621, 7.127, 12.771], [-3.366, 5.567, 12.577], [-8.317, 5.578, 12.579], [-3.324, 3.352, 12.538], [-8.378, 3.393, 12.766], [-3.358, 0.35, 12.542], [-8.361, 0.359, 12.769], [-4.05, 3.176, 14.52], [-3.106, 0.381, 14.595], [-2.033, 5.092, 14.682], [-6.803, 3.886, 14.596], [-5.653, 0.987, 14.617], [-5.095, 5.886, 14.474], [-9.531, 4.54, 14.65], [-8.749, 1.863, 14.373], [-7.663, 6.746, 14.745], [-11.302, 2.683, 14.76], [-10.329, -0.354, 14.369], [-5.226, 4.312, 16.611], [-4.25, 1.593, 16.673], [-3.443, 6.308, 16.659], [-7.973, 4.989, 16.695], [-7.043, 2.207, 16.613], [-6.064, -0.457, 16.734], [-10.653, 5.746, 16.684], [-9.682, 2.902, 16.714], [-8.946, 0.333, 16.676], [-2.566, 3.668, 16.704], [-11.547, 0.87, 16.658], [-4.013, 3.183, 18.771], [-3.1, 0.471, 18.771], [-2.188, 5.217, 18.771], [-6.75, 3.861, 18.771], [-5.838, 1.149, 18.771], [-4.925, 5.895, 18.771], [-9.487, 4.539, 18.771], [-8.575, 1.827, 18.771], [-7.662, 6.572, 18.771], [-11.312, 2.505, 18.771], [-10.399, -0.206, 18.771], [-5.229, 4.313, 20.899], [-4.317, 1.601, 20.899], [-3.404, 6.346, 20.899], [-7.966, 4.991, 20.899], [-7.054, 2.279, 20.899], [-6.142, -0.432, 20.899], [-10.704, 5.669, 20.899], [-9.791, 2.957, 20.899], [-8.879, 0.245, 20.899], [-2.492, 3.635, 20.899], [-11.616, 0.923, 20.899]]}, "structure_relaxed_by_DFT": {"cell_angstrom": [[0.0, 7.457, 0.0], [-10.036, 0.0, 0.0], [0.0, 0.0, 26.399]], "elements": ["Re", "Re", "B", "B", "B", "B", "Re", "Re", "B", "B", "B", "B", "Re", "Re", "B", "B", "B", "B", "Re", "Re", "B", "B", "B", "B", "Re", "Re", "Re", "Re", "B", "B", "B", "B", "B", "B", "B", "B", "Re", "Re", "Re", "Re", "B", "B", "B", "B", "B", "B", "B", "B", "Re", "Re", "Re", "Re", "B", "B", "B", "B", "B", "B", "B", "B", "Re", "Re", "B", "B", "B", "B", "Re", "Re", "B", "B", "B", "B", "Ru", "Ru", "Ru", "Ru", "Ru", "Ru", "Ru", "Ru", "Ru", "Ru", "Ru", "Ru", "Ru", "Ru", "Ru", "Ru", "Ru", "Ru", "Ru", "Ru", "Ru", "Ru", "Ru", "Ru", "Ru", "Ru", "Ru", "Ru", "Ru", "Ru", "Ru", "Ru", "Ru", "Ru", "Ru", "Ru", "Ru", "Ru", "Ru", "Ru", "Ru", "Ru", "Ru", "Ru"], "positions_angstrom": [[-4.295, 1.864, 5.593], [-9.313, 1.864, 5.593], [-4.233, 4.031, 5.5], [-9.252, 4.031, 5.5], [-4.234, 7.153, 5.502], [-9.252, 7.153, 5.502], [-0.725, 5.593, 5.593], [-5.743, 5.593, 5.593], [-0.785, 3.425, 5.503], [-5.803, 3.425, 5.503], [-0.786, 0.302, 5.501], [-5.804, 0.302, 5.501], [-1.678, 1.864, 6.836], [-6.696, 1.864, 6.836], [-1.697, 4.088, 6.856], [-6.715, 4.088, 6.856], [-1.697, 7.097, 6.856], [-6.715, 7.097, 6.856], [-3.342, 5.592, 6.836], [-8.36, 5.592, 6.836], [-3.322, 3.369, 6.855], [-8.341, 3.369, 6.855], [-3.322, 0.36, 6.855], [-8.341, 0.36, 6.855], [-0.836, 5.593, 8.323], [-5.854, 5.593, 8.323], [-4.182, 1.864, 8.323], [-9.2, 1.864, 8.323], [-0.836, 3.37, 8.323], [-5.854, 3.37, 8.323], [-4.182, 4.087, 8.323], [-9.2, 4.087, 8.323], [-4.182, 7.098, 8.323], [-9.2, 7.098, 8.323], [-0.836, 0.358, 8.323], [-5.854, 0.358, 8.323], [-3.339, 5.594, 9.746], [-8.361, 5.592, 9.765], [-1.668, 1.862, 9.747], [-6.703, 1.866, 9.75], [-3.334, 3.374, 9.745], [-8.375, 3.369, 9.782], [-1.661, 4.086, 9.779], [-6.701, 4.089, 9.751], [-1.666, 7.093, 9.77], [-6.697, 7.108, 9.774], [-3.338, 0.358, 9.751], [-8.372, 0.358, 9.777], [-0.807, 5.577, 11.23], [-5.849, 5.612, 11.223], [-4.193, 1.875, 11.186], [-9.216, 1.859, 11.266], [-0.834, 3.36, 11.25], [-5.846, 3.382, 11.18], [-4.198, 4.1, 11.174], [-9.209, 4.069, 11.245], [-4.202, 7.101, 11.185], [-9.185, 7.101, 11.249], [-0.824, 0.331, 11.214], [-5.863, 0.376, 11.23], [-1.716, 1.808, 12.554], [-6.71, 1.921, 12.572], [-1.669, 4.061, 12.714], [-6.73, 4.1, 12.517], [-1.696, 7.058, 12.705], [-6.615, 7.131, 12.744], [-3.357, 5.57, 12.584], [-8.346, 5.593, 12.586], [-3.298, 3.372, 12.536], [-8.391, 3.388, 12.746], [-3.319, 0.332, 12.517], [-8.347, 0.384, 12.728], [-4.094, 3.179, 14.494], [-3.139, 0.408, 14.583], [-2.057, 5.15, 14.677], [-6.785, 3.869, 14.591], [-5.697, 1.009, 14.615], [-5.132, 5.891, 14.449], [-9.568, 4.558, 14.631], [-8.784, 1.87, 14.347], [-7.709, 6.769, 14.695], [-11.332, 2.709, 14.741], [-10.342, -0.31, 14.403], [-5.245, 4.332, 16.607], [-4.271, 1.609, 16.665], [-3.437, 6.344, 16.663], [-7.976, 5.014, 16.683], [-7.043, 2.239, 16.632], [-6.104, -0.426, 16.709], [-10.656, 5.745, 16.669], [-9.714, 2.935, 16.682], [-8.947, 0.344, 16.66], [-2.565, 3.683, 16.69], [-11.601, 0.915, 16.662], [-4.026, 3.21, 18.72], [-3.113, 0.498, 18.72], [-2.201, 5.243, 18.72], [-6.763, 3.888, 18.72], [-5.85, 1.176, 18.72], [-4.938, 5.921, 18.72], [-9.5, 4.565, 18.72], [-8.588, 1.854, 18.72], [-7.675, 6.599, 18.72], [-11.325, 2.532, 18.72], [-10.412, -0.18, 18.72], [-5.242, 4.339, 20.848], [-4.33, 1.628, 20.848], [-3.417, 6.373, 20.848], [-7.979, 5.017, 20.848], [-7.067, 2.306, 20.848], [-6.155, -0.406, 20.848], [-10.717, 5.695, 20.848], [-9.804, 2.984, 20.848], [-8.892, 0.272, 20.848], [-2.505, 3.662, 20.848], [-11.629, 0.95, 20.848]]}, "run_times": ["search of a film's placings with PET-MAD (116 atoms): 75 s on 16 vCPUs (Intel Xeon).", "r²SCAN+rVV10 relaxation of a slab, 5 runs (44 to 116 atoms): 73 to 438 s each on 16 vCPUs (AMD EPYC, Intel Xeon)."]}